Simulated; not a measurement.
{"material": "amorphous SiO₂/largely crystalline HfO₂ with an oxide layer of Te, at 10.9×10¹⁴ cations/cm²", "family": "thinner and thicker dipole layers between amorphous silica and largely crystalline hafnia", "design": {"dopant": "Te", "codopant": null, "share": 50, "cations": 12}, "added_cations_1e14_per_cm2": {"Te": 10.88}, "method": "Learned potentials made this structure. NEP89 quenched the two films, and PET-MAD relaxed them, and then, with every mass set to 25 u, melted the middle of the stack at 5000 K, held it at 3200 K for 4.5 ps, cooled it to 1400 K in 9 ps and then to 100 K, and relaxed it. r²SCAN at 500 eV (PAW, Γ point, dipole correction) then relaxed it for up to 12 steps, towards 0.12 eV/Å. Atoms tagged 0 stayed where the potentials put them, and those tagged 2 moved as one body. The undoped stacks' and crystalline oxides' values were calculated beforehand in the DFT code, with the same PAW files. A threshold shift is the vacuum step of a blank, which is the same stack with a layer of HfO₂, less this stack's. The blank's layer has as many cations as this one. What HSE06 adds to the blank is taken from a blank with eight. No cell was tested for whether bonds still join the silica to the hafnia.", "check_against_measurements": "At this dose the method failed its check. With La, Al and Y, mean shifts from the blank were 0.37 V off, where predicting no shift gives 0.29, though the three came out in the measured order. From the stack with no layer, which wasn't the check's zero, they were 0.20 V off. The measured values were interpolated or scaled from other doses, and the other elements and quantities are unchecked at this one. No measured shift was compared for Te.", "limits": "There is no silicon channel, gate metal or fixed charge, and the layer was put at the interface by hand. The potentials have no explicit long-range electrostatics. PET-MAD's energies favour large dipoles more than r²SCAN's do, so it probably exaggerates differences between layers. The slab's free faces can set its gap. The melt's height is fixed by an assumed volume for each oxide, which the added thickness mostly repeats.", "note": "This is one small glass. Its step scatters from glass to glass by 0.6 to 1.2 V, depending on the layer, so only the mean of many is a prediction. A state's shares are as the DFT code divides it among the atoms, and another division would give other shares.", "zero_of_the_shifts": "The blank only adds HfO₂ to HfO₂, which should shift nothing, yet its vacuum step lies 0.41 ± 0.05 V from that of the stack with no layer, for an unknown cause. So the zero of these shifts is unsure by about that much, and those from the blank were mostly more negative than the measured ones.", "threshold_shift_of_all_cells_V": {"mean": -0.941, "standard_error": 0.08, "cells": 128, "mean_from_the_stack_with_no_layer": -0.531}, "r2SCAN": {"vacuum_step_hafnia_less_silica_eV": -0.386, "slab_gap_eV": 2.24, "highest_filled_state_shares": {"O": 0.75, "Si": 0.0, "Hf": 0.03, "Te": 0.21}, "lowest_empty_state_shares": {"O": 0.43, "Si": 0.0, "Hf": 0.03, "Te": 0.54}, "threshold_shift_V": -1.357, "largest_force_left_eV_per_angstrom": 0.345, "dopants": {"Te": {"effective_coordination_number": 3.41, "oxygen_bond_angstrom": 1.935, "share_of_its_oxygens_on_Si": 0.26, "share_of_its_oxygens_on_Hf": 0.41}}, "Si_O_Si_bridges": 44, "oxygens_on_one_Si": 9, "O_O_bonds": 0}, "structure_from_the_learned_potentials": {"cell_angstrom": [10.5, 10.5, 32.0], "elements": "O O O O Si O O Si Si Si O O Si O O O O Si Si O O O O O Si Si O Si O O O O O Si Si Si O Si Si Si Si O O O O O O Si O O O O O O O O O O Si Si Si O O Si O O Si O O O Si O O O O O Hf O O Hf O O O O Hf O O O O O O O Hf O Hf O Hf O O Hf O O Hf Hf Hf Hf O Hf Hf O O Hf O O Hf O O O O O O Hf Hf O Hf O O O O O Hf Hf Hf O O Hf O Hf O O Hf O O O O Te Te Te O O Te Te O O O Te O O O O Te O Te Te O Te O Te O O O O O O O O O O Te O", "tags": "101101000001100010010001011001010111111110001101100101011110111010010001211112222122122111112211122211121112211212122121211121121212222212211222111111111111111111111111111111111111", "positions_angstrom": [[2.203, 5.931, 10.565], [8.428, 9.501, 7.527], [1.283, 2.51, 9.664], [1.024, 5.474, 15.609], [6.46, 1.243, 6.05], [6.57, 6.648, 11.452], [7.334, 5.438, 5.767], [0.918, 10.482, 6.565], [5.293, 10.36, 8.295], [8.407, 6.592, 6.226], [3.147, 2.494, 6.134], [8.32, 5.124, 12.575], [7.436, 8.034, 11.358], [2.041, 4.934, 6.104], [6.105, 4.55, 8.017], [6.341, 0.931, 7.643], [5.072, 10.273, 9.878], [0.314, 2.493, 8.377], [7.405, 8.448, 8.222], [0.099, 0.06, 10.12], [0.814, 1.424, 7.287], [8.409, 8.034, 5.395], [5.873, 8.886, 7.834], [4.701, 5.368, 10.073], [0.693, 5.272, 6.971], [5.678, 10.363, 12.701], [5.726, 1.442, 12.32], [3.574, 0.929, 6.179], [9.287, 2.164, 8.77], [5.161, 2.806, 9.955], [3.861, 0.274, 7.654], [3.67, 2.256, 15.132], [2.281, 0.068, 5.667], [1.06, 9.45, 9.387], [3.727, 6.365, 10.826], [9.508, 6.072, 12.043], [4.234, 9.286, 16.729], [0.891, 6.424, 9.78], [8.564, 2.264, 10.215], [6.724, 5.328, 12.446], [3.908, 9.442, 10.616], [7.872, 6.982, 7.718], [10.147, 10.115, 5.616], [5.003, 0.852, 5.38], [6.787, 9.285, 12.167], [0.701, 8.017, 9.991], [0.218, 3.897, 7.636], [6.326, 2.563, 11.13], [0.161, 5.84, 13.186], [9.927, 5.966, 6.2], [1.153, 6.205, 8.199], [1.508, 6.117, 20.394], [7.592, 0.254, 5.39], [4.004, 7.871, 10.32], [3.555, 4.084, 8.144], [7.348, 1.257, 10.536], [3.874, 6.307, 12.432], [5.951, 3.914, 12.221], [0.439, 4.673, 14.295], [6.264, 4.364, 6.385], [4.503, 6.293, 13.912], [9.718, 2.176, 11.452], [10.132, 5.738, 10.567], [4.898, 4.13, 9.058], [3.756, 5.018, 14.659], [6.743, 2.852, 5.936], [3.355, 4.049, 6.518], [7.646, 3.561, 10.53], [0.94, 9.397, 7.769], [4.732, 4.597, 5.83], [8.635, 9.6, 5.918], [7.597, 8.473, 9.823], [4.592, 9.593, 24.804], [0.67, 4.511, 18.275], [9.214, 3.291, 20.551], [9.539, 6.115, 20.922], [8.225, 6.134, 22.44], [7.361, 0.847, 26.564], [2.063, 9.591, 24.598], [0.821, 2.593, 26.186], [7.361, 7.849, 26.576], [6.529, 2.87, 21.808], [7.36, 4.342, 26.57], [4.918, 4.347, 26.612], [5.767, 1.755, 20.154], [4.917, 7.841, 26.615], [4.596, 2.595, 24.799], [0.788, 7.752, 22.32], [8.74, 4.304, 23.007], [0.769, 0.156, 12.956], [3.463, 4.28, 23.01], [1.444, 2.499, 20.39], [6.066, 2.594, 26.193], [9.839, 9.593, 24.807], [5.587, 7.303, 20.774], [5.568, 4.022, 19.637], [8.407, 2.465, 22.155], [4.919, 0.846, 26.615], [7.312, 6.102, 24.615], [6.064, 9.593, 26.196], [2.644, 6.48, 17.523], [3.292, 7.891, 22.955], [0.43, 4.259, 20.346], [0.816, 6.094, 26.189], [2.224, 2.475, 22.351], [0.256, 9.842, 22.75], [5.325, 3.969, 16.958], [3.478, 7.844, 25.084], [6.06, 6.094, 26.196], [9.77, 1.726, 16.665], [5.25, 6.534, 18.663], [8.725, 7.845, 25.097], [1.14, 4.327, 22.228], [7.31, 9.595, 24.611], [4.962, 4.244, 21.688], [4.595, 6.096, 24.796], [10.173, 4.347, 26.617], [9.576, 9.385, 21.222], [2.114, 7.847, 26.562], [8.676, 0.581, 22.956], [9.841, 6.097, 24.803], [2.266, 6.179, 22.346], [7.495, 9.545, 21.888], [0.676, 1.228, 22.669], [3.481, 4.345, 25.081], [4.038, 2.554, 21.073], [2.022, 10.008, 21.119], [2.068, 2.596, 24.598], [4.619, 1.456, 18.464], [2.114, 4.341, 26.555], [3.991, 9.618, 22.107], [3.483, 0.844, 25.081], [8.729, 4.346, 25.096], [10.174, 0.845, 26.615], [9.843, 2.597, 24.803], [0.819, 9.591, 26.188], [6.998, 2.213, 18.287], [8.731, 0.845, 25.093], [2.114, 0.842, 26.552], [3.996, 5.958, 21.192], [3.643, 8.067, 18.202], [2.065, 6.1, 24.602], [10.172, 7.842, 26.62], [7.316, 2.6, 24.609], [7.836, 0.971, 20.466], [9.03, 1.96, 14.971], [6.343, 5.027, 18.246], [8.937, 1.285, 18.706], [5.727, 8.456, 22.403], [7.195, 7.643, 16.959], [2.053, 4.771, 17.068], [0.148, 9.13, 13.949], [5.542, 10.134, 14.314], [7.298, 2.433, 15.517], [7.365, 8.101, 20.506], [3.703, 9.51, 14.932], [6.513, 5.658, 21.656], [0.05, 0.1, 19.088], [6.073, 5.934, 13.843], [4.174, 9.797, 12.176], [8.801, 8.444, 17.214], [5.631, 0.138, 21.314], [0.935, 1.384, 11.274], [1.891, 0.38, 19.392], [1.589, 8.992, 15.191], [3.507, 3.346, 13.687], [8.093, 10.172, 18.053], [5.657, 1.965, 16.884], [4.214, 8.639, 20.066], [8.516, 7.997, 23.035], [1.555, 3.598, 13.726], [4.136, 7.638, 14.706], [2.483, 9.945, 10.044], [9.365, 7.349, 18.67], [9.323, 9.985, 14.915], [3.428, 0.828, 22.994], [2.053, 9.135, 18.516], [8.906, 7.606, 11.989], [0.099, 7.679, 20.344], [9.649, 3.853, 14.777]]}, "structure_after_r2SCAN": {"cell_angstrom": [10.5, 10.5, 32.0], "elements": "O O O O Si O O Si Si Si O O Si O O O O Si Si O O O O O Si Si O Si O O O O O Si Si Si O Si Si Si Si O O O O O O Si O O O O O O O O O O Si Si Si O O Si O O Si O O O Si O O O O O Hf O O Hf O O O O Hf O O O O O O O Hf O Hf O Hf O O Hf O O Hf Hf Hf Hf O Hf Hf O O Hf O O Hf O O O O O O Hf Hf O Hf O O O O O Hf Hf Hf O O Hf O Hf O O Hf O O O O Te Te Te O O Te Te O O O Te O O O O Te O Te Te O Te O Te O O O O O O O O O O Te O", "tags": "101101000001100010010001011001010111111110001101100101011110111010010001211112222122122111112211122211121112211212122121211121121212222212211222111111111111111111111111111111111111", "positions_angstrom": [[2.243, 5.979, 10.569], [8.428, 9.501, 7.527], [1.301, 2.526, 9.645], [1.185, 6.004, 15.698], [6.46, 1.243, 6.05], [6.616, 6.662, 11.437], [7.334, 5.438, 5.767], [0.918, 10.482, 6.565], [5.293, 10.36, 8.295], [8.407, 6.592, 6.226], [3.147, 2.494, 6.134], [8.39, 5.159, 12.586], [7.459, 8.059, 11.348], [2.041, 4.934, 6.104], [6.105, 4.55, 8.017], [6.341, 0.931, 7.643], [5.083, 10.293, 9.876], [0.314, 2.493, 8.377], [7.405, 8.448, 8.222], [0.125, 0.102, 10.095], [0.814, 1.424, 7.287], [8.409, 8.034, 5.395], [5.873, 8.886, 7.834], [4.717, 5.371, 10.072], [0.693, 5.272, 6.971], [5.702, 10.413, 12.644], [5.715, 1.484, 12.289], [3.574, 0.929, 6.179], [9.287, 2.164, 8.77], [5.157, 2.815, 9.959], [3.861, 0.274, 7.654], [3.607, 2.295, 15.104], [2.281, 0.068, 5.667], [1.066, 9.469, 9.39], [3.773, 6.385, 10.843], [9.559, 6.152, 12.087], [4.611, 9.44, 16.718], [0.919, 6.443, 9.79], [8.571, 2.316, 10.213], [6.788, 5.353, 12.445], [3.926, 9.456, 10.621], [7.872, 6.982, 7.718], [10.147, 10.115, 5.616], [5.003, 0.852, 5.38], [6.805, 9.312, 12.151], [0.697, 8.032, 9.977], [0.218, 3.897, 7.636], [6.34, 2.61, 11.126], [0.178, 6.073, 13.276], [9.927, 5.966, 6.2], [1.153, 6.205, 8.199], [1.894, 6.835, 20.548], [7.592, 0.254, 5.39], [4.064, 7.888, 10.335], [3.555, 4.084, 8.144], [7.37, 1.302, 10.565], [3.923, 6.336, 12.449], [6.01, 3.946, 12.225], [0.433, 5.076, 14.553], [6.264, 4.364, 6.385], [4.574, 6.328, 13.926], [9.74, 2.255, 11.422], [10.195, 5.757, 10.628], [4.898, 4.13, 9.058], [3.845, 5.065, 14.698], [6.743, 2.852, 5.936], [3.355, 4.049, 6.518], [7.646, 3.615, 10.477], [0.94, 9.397, 7.769], [4.732, 4.597, 5.83], [8.635, 9.6, 5.918], [7.603, 8.5, 9.813], [4.918, 10.291, 24.948], [0.871, 5.187, 18.423], [9.585, 4.008, 20.741], [9.932, 6.893, 21.126], [8.584, 6.821, 22.606], [7.687, 1.545, 26.708], [2.39, 10.29, 24.742], [1.147, 3.292, 26.331], [7.687, 8.547, 26.72], [6.901, 3.567, 21.946], [7.687, 5.04, 26.714], [5.244, 5.046, 26.757], [6.169, 2.435, 20.289], [5.244, 8.54, 26.759], [4.923, 3.294, 24.943], [1.193, 8.547, 22.434], [9.068, 4.993, 23.161], [0.683, 0.164, 12.84], [3.843, 4.959, 23.143], [1.82, 3.26, 20.525], [6.392, 3.292, 26.337], [10.166, 10.291, 24.951], [5.961, 8.01, 20.871], [5.928, 4.684, 19.746], [8.774, 3.158, 22.305], [5.245, 1.544, 26.759], [7.638, 6.8, 24.759], [6.391, 10.291, 26.34], [2.756, 7.134, 17.624], [3.66, 8.605, 23.089], [0.774, 4.993, 20.526], [1.142, 6.792, 26.333], [2.597, 3.156, 22.464], [0.512, 10.545, 22.96], [5.657, 4.676, 17.08], [3.804, 8.542, 25.228], [6.387, 6.793, 26.34], [10.145, 2.144, 16.826], [5.508, 7.149, 18.771], [9.051, 8.544, 25.242], [1.504, 5.036, 22.398], [7.637, 10.293, 24.755], [5.343, 4.935, 21.817], [4.921, 6.794, 24.94], [10.5, 5.046, 26.762], [9.936, 10.052, 21.326], [2.44, 8.545, 26.706], [9.054, 1.241, 23.089], [10.167, 6.795, 24.947], [2.661, 6.88, 22.479], [7.826, 10.244, 21.963], [1.05, 1.882, 22.79], [3.807, 5.043, 25.225], [4.424, 3.249, 21.181], [2.552, 10.913, 21.06], [2.394, 3.294, 24.742], [5.084, 1.903, 18.584], [2.441, 5.039, 26.699], [4.314, 10.324, 22.198], [3.809, 1.542, 25.226], [9.055, 5.044, 25.24], [10.5, 1.543, 26.76], [10.17, 3.296, 24.948], [1.146, 10.29, 26.332], [7.346, 2.953, 18.338], [9.058, 1.543, 25.237], [2.44, 1.54, 26.696], [4.38, 6.65, 21.348], [3.868, 8.608, 18.389], [2.391, 6.798, 24.746], [10.498, 8.54, 26.764], [7.643, 3.298, 24.753], [8.197, 1.683, 20.615], [9.377, 2.332, 15.126], [6.674, 5.707, 18.357], [9.333, 1.931, 18.798], [6.089, 9.141, 22.492], [7.545, 8.238, 17.209], [2.218, 5.411, 17.192], [-0.049, 9.436, 14.134], [5.617, 10.202, 14.274], [7.587, 2.459, 15.64], [7.656, 8.924, 20.502], [3.92, 9.581, 14.996], [6.92, 6.362, 21.708], [0.426, 0.816, 19.245], [6.147, 5.988, 13.832], [4.195, 9.822, 12.177], [9.115, 9.094, 17.441], [5.963, 0.839, 21.445], [0.924, 1.425, 11.266], [2.281, 1.2, 19.361], [1.428, 9.392, 15.225], [3.319, 3.444, 13.751], [8.432, 10.826, 18.271], [5.989, 2.655, 17.019], [4.496, 9.245, 20.205], [8.858, 8.709, 23.159], [1.442, 3.848, 14.074], [4.215, 7.687, 14.72], [2.499, 9.93, 10.041], [9.738, 8.041, 18.865], [9.289, 10.642, 15.01], [3.778, 1.518, 23.134], [2.498, 10.005, 18.466], [8.924, 7.663, 11.973], [0.482, 8.443, 20.506], [9.638, 4.394, 15.204]]}, "run_times": ["melt and quench of 2 cells with the learned potential PET-MAD, 64 runs (180 atoms): 2,871 to 10,060 s each on 4 vCPUs (AMD EPYC, Intel Xeon).", "r²SCAN relaxation, 128 runs (180 atoms): 181 to 1,734 s each on 16 vCPUs (AMD EPYC, Intel Xeon).", "HSE06 single point, 4 runs (180 atoms): 1,315 to 2,470 s each on 16 vCPUs (Intel Xeon)."]}